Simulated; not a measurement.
{"formula": "BN", "crystal": "cubic BN", "space_group": "F-43m", "property": "how much a point defect lowers the lattice thermal conductivity", "of": {"defect": "Co on B's site", "site": "4a (0, 0, 0)", "charge": 0, "unpaired_electrons": 2, "guest's_distance_from_that_site_in_r²SCAN_Å": 0.0, "masses_amu": {"Co": 58.9, "B": 10.8}, "1e20_per_cm3_as_percent_of_the_atoms": 0.059}, "series": ["Defects on B's site in cubic BN, at a charge of 0, as scatterers of heat", "Co on B's site in cubic BN, at each charge, as a scatterer of heat", "Co on B's site in different crystals, at a charge of 0, as a scatterer of heat"], "method": {"programs": "VASP 6.6.1 for the forces, phono3py 4.13 for three-phonon scattering and the Boltzmann equation, FourPhonon 1.3 for four-phonon scattering, and our own scripts for the sum over the three lowest branches, isotope scattering (by Tamura's formula), relaxations, force constants and T-matrix", "steps": ["The defect's spin and starting structure were taken from a separate search of ours in VASP, among several structures. By that search's energies in r²SCAN, set against HSE06's band edges, this is its stable charge for Fermi levels from 1.61 to 2.67 eV above the valence-band top, in a gap of 5.79 eV.", "It was relaxed in r²SCAN in supercells of 64 and 216 sites, and from r²SCAN's structure in HSE06 and in PBEsol in 64, each at that method's own lattice constants, with its spin held. Since one k-point can distort a defect in the small supercell, r²SCAN relaxed it there with 4 symmetric ones, and the force that one alone then leaves was taken out of the other two methods' relaxations. Its distances and stretching constants are given for the large supercell in r²SCAN, and for the small one in the other two. ", "In each of those, force constants were calculated for the guest and its first neighbours, and for any far-moved or spin-bearing atoms and their neighbours, by moves of ±0.02 Å, with symmetry used for equivalent atoms. In r²SCAN's small supercell that was done for the nearest 17 atoms, out to about the second neighbours, and every method takes the outer ones' part from there. HSE06 and PBEsol take the change from the small supercell to the large one from r²SCAN. Further out, to about 7 Å, the change in the force constants comes from the defect's strain and the pure crystal's third-order constants.", "Each phonon's rate of scattering is the T-matrix's, which holds to all orders for one defect in an endless crystal (after Mingo and others, 2010). It's averaged over the defect's orientations, multiplied by the concentration, and added to the phonon's other rates. A rate that is given for a frequency is a weighted mean over the phonons within about 12% of it, each scaled to it as the fourth power (or within about 20% and as the square, for the pure crystal's). So near a sharp resonance it can be far from the rate at that very frequency. Mass and bonds interfere, so their separate parts don't add up to the whole. A resonance here is a frequency at which one scattering channel's phase shift rises through an odd multiple of π/2, where that channel scatters as strongly as it can. It may be sharp or very broad, and is counted only if the shift goes on by at least 0.1π before it falls back. The shifts are found with the crystal's spectrum smoothed over about 0.2% of its highest frequency, so a resonance that needs a sharper feature of that spectrum, such as a flat band's edge, isn't counted. In 200 tests on coarser grids of frequencies and wavevectors, 96% gave the same result within 3%. In the others the lowest resonance moved by up to 60%, or was found on only one grid.", "The pure crystal was relaxed in each method, at 0 K and with no thermal expansion. HSE06's was relaxed in r²SCAN with the hybrid's change in the forces and stress added, as found in a supercell of 64 atoms.", "Its harmonic force constants come from moving each atom by ±0.02 Å, in r²SCAN in a supercell of 216 atoms. HSE06's and PBEsol's are those, plus the method's own difference from r²SCAN in 64 atoms. Each supercell has one k-point, away from Γ, and a cutoff of 420 eV. The dipoles' long-range part has VASP's Born charges in PBEsol, and the electronic permittivity in r²SCAN from our DFT code. It's multiplied by 0.97 in HSE06 and 0.83 in PBEsol, as fitted to their distant force constants.", "Its third- and fourth-order constants were fitted to the forces in small, randomly shaken supercells, in r²SCAN and in PBEsol. HSE06 has no fit of its own. It takes r²SCAN's, with the third order multiplied by 1.06, the ratio of the two methods' cubic forces in one shaken supercell.", "The conductivity is the lattice's alone, with three-phonon, four-phonon and natural isotope scattering, and is a mean over directions unless one is named. Relaxation times were summed over a mesh of 29,791 wavevectors, except in the three lowest branches, which our own script summed over 6,000 distinct ones that crowd towards Γ. There the three- and four-phonon rates are interpolated, with the three-phonon ones near Γ calculated on meshes two and four times as fine. For longer waves than were calculated, both are taken to fall as the square of the frequency. What the full solution of the Boltzmann equation adds to the relaxation times' result was taken from a mesh of 9,261 wavevectors, and the tunnelling between branches was added."], "known_error": "This method missed our pass mark against measurements at 300 K. For 11 impurities that give few free carriers, r²SCAN's added thermal resistivity is typically off by a factor of 1.6, either way, where the mark was 1.5. The worst three are off by 2.5 to 3, and the conductivity itself typically by 22%. Of 21 pairs of their samples that differ clearly, 15 are in the right order. A twelfth impurity gave no result. The change in the force constants is cut off beyond the nearest atoms, in every method alike. Against r²SCAN's own forces for a frozen sound wave, on ten dopants, that put the bonds' part of the scattering off by about 10% in the middle of the acoustic band, and by a typical factor of 1.5 (2.7 at worst) at the lowest frequencies tested, either way. Against published calculations of 12 defects, r²SCAN's added resistivity is within 40% for nine. For three shallow dopants it's about two to four times smaller than theirs, which we haven't explained."}, "results": {"r²SCAN": {"mean_conductivity_at_300_K_W_per_m_K": {"pure": 788, "1e17 per cm³": 784, "1e18 per cm³": 750, "1e19 per cm³": 585, "1e20 per cm³": 267, "1e21 per cm³": 80.9}, "defects_per_cm3_that_lower_it_by": {"a tenth": 2.4e+18, "half": 4e+19}, "with_1e20_defects_per_cm3": {"fall_at_300_K_percent": 66, "added_thermal_resistivity_at_300_K_m_K_per_kW": 2.5, "conductivity_at_300_K_with_part_of_the_scattering_W_per_m_K": {"the change of mass alone": 352, "the change of the bonds alone": 333}, "other_conductivities_W_per_m_K": {"at 200 K": {"pure": 1530, "with_defects": 387}, "at 400 K": {"pure": 588, "with_defects": 246}, "at 600 K": {"pure": 414, "with_defects": 219}, "with boundaries that limit free paths to 20 nm, at 300 K": {"pure": 67.5, "with_defects": 52.9}, "with boundaries that limit free paths to 100 nm, at 300 K": {"pure": 216, "with_defects": 116}, "with boundaries that limit free paths to 1000 nm, at 300 K": {"pure": 535, "with_defects": 180}}, "below_which_half_of_the_heat_is_carried_by_relaxation_times_at_300_K": {"frequency_THz": {"pure": 11}, "free_path_nm": {"pure": 270}}, "mean_scattering_rates_of_phonons_at_300_K_per_ns": {"3 THz": {"by_the_defects": 1.2, "by_their_mass_alone": 0.4, "by_their_bonds_alone": 0.57, "in_the_pure_crystal": 5.4}, "4 THz": {"by_the_defects": 6.4, "by_their_mass_alone": 1.5, "by_their_bonds_alone": 2.1, "in_the_pure_crystal": 9.0}, "6 THz": {"by_the_defects": 310, "by_their_mass_alone": 15, "by_their_bonds_alone": 16, "in_the_pure_crystal": 19}, "8 THz": {"by_the_defects": 320, "by_their_mass_alone": 160, "by_their_bonds_alone": 110, "in_the_pure_crystal": 27}, "12 THz": {"by_the_defects": 140, "by_their_mass_alone": 140, "by_their_bonds_alone": 230, "in_the_pure_crystal": 39}, "16 THz": {"by_the_defects": 140, "by_their_mass_alone": 68, "by_their_bonds_alone": 130, "in_the_pure_crystal": 69}}}, "lowest_resonance": {"frequency_THz": 5.6}, "the_guest's_neighbours": [{"to": "4 N", "distance_Å": 1.78, "stretching_constant_eV_per_Å2": 20.3}], "B's_neighbours_in_the_pure_crystal": [{"to": "4 N", "distance_Å": 1.56, "stretching_constant_eV_per_Å2": 9.3}], "principal_stiffnesses_against_moving_that_atom_alone_eV_per_Å2": {"Co": [24.3, 38.9, 39.0], "B in the pure crystal": [33.1, 33.1, 33.1]}}, "HSE06": {"mean_conductivity_at_300_K_W_per_m_K": {"pure": 879, "1e17 per cm³": 872, "1e18 per cm³": 823, "1e19 per cm³": 612, "1e20 per cm³": 260, "1e21 per cm³": 72.9}, "defects_per_cm3_that_lower_it_by": {"a tenth": 1.8e+18, "half": 3e+19}, "with_1e20_defects_per_cm3": {"fall_at_300_K_percent": 70, "added_thermal_resistivity_at_300_K_m_K_per_kW": 2.7, "conductivity_at_300_K_with_part_of_the_scattering_W_per_m_K": {"the change of mass alone": 381, "the change of the bonds alone": 300}, "other_conductivities_W_per_m_K": {"at 200 K": {"pure": 1720, "with_defects": 349}, "at 400 K": {"pure": 651, "with_defects": 247}, "at 600 K": {"pure": 460, "with_defects": 227}, "with boundaries that limit free paths to 20 nm, at 300 K": {"pure": 69.4, "with_defects": 53.6}, "with boundaries that limit free paths to 100 nm, at 300 K": {"pure": 226, "with_defects": 116}, "with boundaries that limit free paths to 1000 nm, at 300 K": {"pure": 579, "with_defects": 175}}, "below_which_half_of_the_heat_is_carried_by_relaxation_times_at_300_K": {"frequency_THz": {"pure": 11}, "free_path_nm": {"pure": 310}}, "mean_scattering_rates_of_phonons_at_300_K_per_ns": {"3 THz": {"by_the_defects": 2.6, "by_their_mass_alone": 0.38, "by_their_bonds_alone": 1.7, "in_the_pure_crystal": 4.7}, "4 THz": {"by_the_defects": 15, "by_their_mass_alone": 1.4, "by_their_bonds_alone": 6.9, "in_the_pure_crystal": 8.4}, "6 THz": {"by_the_defects": 640, "by_their_mass_alone": 13, "by_their_bonds_alone": 100, "in_the_pure_crystal": 16}, "8 THz": {"by_the_defects": 230, "by_their_mass_alone": 140, "by_their_bonds_alone": 360, "in_the_pure_crystal": 23}, "12 THz": {"by_the_defects": 180, "by_their_mass_alone": 160, "by_their_bonds_alone": 200, "in_the_pure_crystal": 35}, "16 THz": {"by_the_defects": 150, "by_their_mass_alone": 69, "by_their_bonds_alone": 130, "in_the_pure_crystal": 65}}}, "lowest_resonance": {"frequency_THz": 5.6}, "the_guest's_neighbours": [{"to": "4 N", "distance_Å": 1.77, "stretching_constant_eV_per_Å2": 22.2}], "B's_neighbours_in_the_pure_crystal": [{"to": "4 N", "distance_Å": 1.56, "stretching_constant_eV_per_Å2": 10.5}], "principal_stiffnesses_against_moving_that_atom_alone_eV_per_Å2": {"Co": [26.2, 40.8, 41.4], "B in the pure crystal": [34.8, 34.8, 34.8]}}, "PBEsol": {"mean_conductivity_at_300_K_W_per_m_K": {"pure": 844, "1e17 per cm³": 839, "1e18 per cm³": 803, "1e19 per cm³": 636, "1e20 per cm³": 300, "1e21 per cm³": 92.1}, "defects_per_cm3_that_lower_it_by": {"a tenth": 2.5e+18, "half": 4.4e+19}, "with_1e20_defects_per_cm3": {"fall_at_300_K_percent": 64, "added_thermal_resistivity_at_300_K_m_K_per_kW": 2.2, "conductivity_at_300_K_with_part_of_the_scattering_W_per_m_K": {"the change of mass alone": 367, "the change of the bonds alone": 374}, "other_conductivities_W_per_m_K": {"at 200 K": {"pure": 1640, "with_defects": 435}, "at 400 K": {"pure": 626, "with_defects": 272}, "at 600 K": {"pure": 436, "with_defects": 238}, "with boundaries that limit free paths to 20 nm, at 300 K": {"pure": 69.5, "with_defects": 55.7}, "with boundaries that limit free paths to 100 nm, at 300 K": {"pure": 225, "with_defects": 127}, "with boundaries that limit free paths to 1000 nm, at 300 K": {"pure": 566, "with_defects": 202}}, "below_which_half_of_the_heat_is_carried_by_relaxation_times_at_300_K": {"frequency_THz": {"pure": 11}, "free_path_nm": {"pure": 290}}, "mean_scattering_rates_of_phonons_at_300_K_per_ns": {"3 THz": {"by_the_defects": 1.1, "by_their_mass_alone": 0.42, "by_their_bonds_alone": 0.44, "in_the_pure_crystal": 5.2}, "4 THz": {"by_the_defects": 6.3, "by_their_mass_alone": 1.6, "by_their_bonds_alone": 1.6, "in_the_pure_crystal": 9.2}, "6 THz": {"by_the_defects": 320, "by_their_mass_alone": 16, "by_their_bonds_alone": 12, "in_the_pure_crystal": 17}, "8 THz": {"by_the_defects": 200, "by_their_mass_alone": 170, "by_their_bonds_alone": 80, "in_the_pure_crystal": 23}, "12 THz": {"by_the_defects": 110, "by_their_mass_alone": 130, "by_their_bonds_alone": 200, "in_the_pure_crystal": 37}, "16 THz": {"by_the_defects": 130, "by_their_mass_alone": 70, "by_their_bonds_alone": 120, "in_the_pure_crystal": 69}}}, "lowest_resonance": {"frequency_THz": 5.6}, "the_guest's_neighbours": [{"to": "4 N", "distance_Å": 1.77, "stretching_constant_eV_per_Å2": 20.9}], "B's_neighbours_in_the_pure_crystal": [{"to": "4 N", "distance_Å": 1.56, "stretching_constant_eV_per_Å2": 10.0}], "principal_stiffnesses_against_moving_that_atom_alone_eV_per_Å2": {"Co": [23.3, 36.5, 37.3], "B in the pure crystal": [33.0, 33.0, 33.0]}}}, "agreement": "At 300 K, 1e20 of these defects per cm³ lower the mean conductivity by 66% in r²SCAN, 70% in HSE06 and 64% in PBEsol. So the methods roughly agree on the added resistivity, whose largest value is 1.26 times the smallest. Beside that of the B that it replaces, the guest's mean stiffness is 3% higher in r²SCAN, 4% higher in HSE06 and 2% lower in PBEsol. In every method the changes of mass and of the bonds scatter about equally. The lowest resonance is at 5.6 THz in r²SCAN, 5.6 THz in HSE06 and 5.6 THz in PBEsol.", "structure": {"host": {"cell_in_Å": {"r²SCAN": {"a": 3.613}, "HSE06": {"a": 3.597}, "PBEsol": {"a": 3.607}}, "sites_in_r²SCAN": [["B", "4a", 0.0, 0.0, 0.0], ["N", "4c", 0.25, 0.25, 0.25]], "starting_structure": "a measured one from the Crystallography Open Database"}, "the_guest's_place_in_r²SCAN_as_fractions_of_the_cell": [0.0, 0.999, 0.001], "nearby_atoms_in_r²SCAN_in_Å_from_the_guest_with_x_along_a_and_y_in_the_plane_of_a_and_b": [["Co", 0.0, 0.0, 0.0], ["N", 0.99, 1.05, 1.04], ["N", -1.0, -1.04, 1.04], ["N", -0.99, 1.04, -1.04], ["N", 0.99, -1.04, -1.05], ["B", 1.82, 0.02, 1.84], ["B", 1.82, -1.84, -0.02], ["B", 1.82, 1.85, 0.01], ["B", -1.82, -1.84, 0.02], ["B", -1.82, 0.02, -1.84], ["B", 1.82, -0.01, -1.85], ["B", -1.82, 1.84, -0.02], ["B", -1.82, -0.02, 1.84], ["B", -0.02, -1.85, 1.85], ["B", -0.01, 1.85, -1.85], ["B", 0.01, -1.85, -1.85], ["B", 0.01, 1.85, 1.85]]}, "notes": {"on all the methods": ["These values are for this defect alone, spread at random, with no clusters or precipitates. The higher concentrations may be far more than the crystal can dissolve.", "Scattering by the defect's spin, or by its hopping between equivalent distortions, is left out.", "Spin–orbit coupling is left out.", "In r²SCAN, the added resistivity at 1e20 per cm³ changes by 1.9% without the finest mesh of wavevectors, by relaxation times, and by 2.6% if the second neighbours' own force constants come from the strain alone.", "The pure crystal's own force constants and scattering rates were calculated once beforehand, in 86 core-hours, which the runs below leave out."], "on PBEsol": ["Its highest filled level lies only 0.15 eV below the lowest empty one of that spin. The force constants are sensitive to that gap, and phonons may also scatter by exciting the electrons, which is left out."]}, "run_times": ["r²SCAN relaxation in VASP, 2 runs (64 to 216 atoms): 485 to 926 s each on 32 vCPUs (Intel Xeon).", "r²SCAN relaxation in VASP (64 atoms): 71 s on 16 vCPUs (AMD EPYC).", "r²SCAN force constants in VASP (64 atoms): 3,146 s on 16 vCPUs (AMD EPYC).", "the change in the force constants, and the supercell's stability, 4 runs: 2 to 3 s each on 4 vCPUs (AMD EPYC, Intel Xeon).", "r²SCAN force constants in VASP, 4 runs (216 atoms): 1,227 to 2,824 s each on 32 vCPUs (AMD EPYC, Intel Xeon).", "the T-matrix, and the Boltzmann equation in phono3py, 3 runs: 280 to 289 s each on 16 vCPUs (Intel Xeon).", "the scattering's phase shifts, for any resonances, 3 runs: 64 to 75 s each on 16 vCPUs (AMD EPYC).", "HSE06 relaxation in VASP (64 atoms): 789 s on 16 vCPUs (Intel Xeon).", "HSE06 single point, with the orbitals' phases, in VASP (64 atoms): 262 s on 16 vCPUs (AMD EPYC).", "HSE06 force constants in VASP (64 atoms): 8,371 s on 16 vCPUs (AMD EPYC).", "PBEsol relaxation in VASP (64 atoms): 100 s on 16 vCPUs (Intel Xeon).", "PBEsol force constants in VASP (64 atoms): 800 s on 16 vCPUs (AMD EPYC)."]}